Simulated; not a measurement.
{"formula": "MgF2", "space_group": "P4_2/mnm", "property": "the elastic constants, and the bulk, shear and Young's moduli", "method": {"name": "small strains, starting from the crystal as relaxed in SCAN", "program": "VASP 6.6.1", "run_in": "SCAN", "as_run": ["VASP strained the relaxed crystal, in SCAN."], "in_general": "The cell is strained slightly along each independent direction, its atoms are relaxed, and the elastic constants are read from the stresses, in the ground state's own method and magnetic order. The moduli are Hill's means for a dense polycrystal at 0 K. They say how a perfect crystal gives at first, and nothing of when it yields or breaks. Our DFT code, VASP or ABINIT gives the forces and stresses, and our own scripts fit the constants to them. Outside our DFT code they also relax the atoms, and they correct VASP's stress for its cutoff."}, "notes": ["VASP strained the relaxed crystal, in SCAN."], "values": {"bulk_modulus_in_GPa": 110, "shear_modulus_in_GPa": 55, "Young's_modulus_in_GPa": 142}, "structure": {"cell": {"a": 4.597, "c": 3.026}, "sites": [["Mg", "2a", 0, 0, 0], ["F", "4f", 0.3029, 0.3029, 0]], "relaxed_in": "SCAN", "starting_structure": "a measured one from the Crystallography Open Database"}, "notes_on_the_results": {"notes": ["Elastic constants in GPa (atoms relaxed under strains of about 1%, x along a and y in the plane of a and b): C₁₁ = 146, C₁₂ = 103, C₁₃ = 69.5, C₃₃ = 217, C₄₄ = 58.9, C₆₆ = 106.", "A polycrystal, by Hill's mean: bulk modulus 110 GPa, shear modulus 55.2 GPa, Young's modulus 142 GPa, Poisson's ratio 0.28."]}, "run_times": {"this_calculation": ["The learned potential PET-OMat, finite-difference Hessian to precondition DFT's relaxation, 4 runs (6 atoms): 9 to 10 s each on 4 vCPUs (AMD EPYC), summing to 37 s.", "VASP, SCAN relaxation in a fixed cell for the elastic constants, 2 runs (6 atoms, 300 k-points): 1.8 min (3 steps) and 2.0 min (4 steps) on 16 vCPUs (AMD EPYC).", "VASP, SCAN relaxation in a fixed cell for the elastic constants, 2 runs (6 atoms, 300 k-points, 2 steps): 73 to 86 s each on 4 vCPUs (Intel Xeon).", "Together these used 74 vCPU-minutes."]}}